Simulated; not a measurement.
{"series": "Loss of MeCp from M(MeCp)(cod) as a radical, in the gas", "what_changes": "the central atom, M", "about": "These values are gathered from the members' own records, and the series may have further members that aren't given here. A pair of members is compared in the methods that have both. The methods disagree on it if two put it in opposite orders, each by more than any stated margin, and it's otherwise too close to tell if one is within that margin. Signs are counted likewise. A percentage is null where the mean size is within the margin. Agreement between methods doesn't show that they're right.", "quantities": [{"quantity": "the reaction's enthalpy at 298 K, in kJ/mol", "methods_and_checks": ["Single points, in Gaussian bases, on PBE0-D3(BJ) structures, with shared vibrational and spin–orbit terms. CCSD(T) is in a triple-zeta basis, with MP2's correction to quadruple zeta. A member may never have been made. The check that follows covers only the members that are marked as within it. On 30 measured transition metals' bond enthalpies (nearly all to F, Cl or methyl, and none of them to Zr or Hf), ωB97M-V is off by a mean of 18 kJ/mol (4.8%), and passes the marks that were set beforehand."], "members": [{"member": "Co(MeCp)(cod)", "note": "ωB97M-V's reaction energy is 57 kJ/mol below CCSD(T)'s 454 (both electronic), so the main value is unsure. In ωB97M-V, Co(cod) is a mixture of spins (⟨S²⟩ is 1.05, against 0.75 for a pure doublet), and its energy isn't corrected for that. The DFT code warned of Co(cod) in CCSD(T) (reference not lowest), so that method's value is less sure. Its own record has more doubts.", "ωB97M-V": 376.4, "PBE0-D3(BJ)": 358.8, "r²SCAN-D4": 388.9, "ωB97M(2)": 522.4, "CCSD(T)": 433.7}, {"member": "Rh(MeCp)(cod)", "note": "ωB97M-V's reaction energy is 32 kJ/mol below CCSD(T)'s 430 (both electronic), so the main value is unsure. Its own record has more doubts.", "ωB97M-V": 382.1, "PBE0-D3(BJ)": 374.2, "r²SCAN-D4": 374.5, "ωB97M(2)": 431.7, "CCSD(T)": 413.6}, {"member": "Ir(MeCp)(cod)", "note": "The reaction energy by ωB97M(2) lies 35 kJ/mol outside the range of ωB97M-V, PBE0-D3(BJ) and r²SCAN-D4. Either side may be wrong, as where one determinant describes a species badly.", "ωB97M-V": 476.9, "PBE0-D3(BJ)": 461.8, "r²SCAN-D4": 444.4, "ωB97M(2)": 512.2, "CCSD(T)": 481.8}], "agreement": {"margin": 4.0, "all methods": {"on_each_member's_sign": {"agree": 3, "disagree": 0}, "on_each_pair's_order": {"agree": 1, "disagree": 2}}, "PBE0-D3(BJ) against ωB97M-V": {"on_each_member's_sign": {"agree": 3, "disagree": 0}, "on_each_pair's_order": {"agree": 3, "disagree": 0}, "mean_difference": -13.5, "mean_absolute_difference_as_percent_of_the_mean_size": 3.3, "mean_absolute_difference_in_changes_between_members_as_percent_of_their_mean_size": 9.7}, "r²SCAN-D4 against ωB97M-V": {"on_each_member's_sign": {"agree": 3, "disagree": 0}, "on_each_pair's_order": {"agree": 2, "disagree": 1}, "mean_difference": -9.2, "mean_absolute_difference_as_percent_of_the_mean_size": 4.3, "mean_absolute_difference_in_changes_between_members_as_percent_of_their_mean_size": 44.8}, "ωB97M(2) against ωB97M-V": {"on_each_member's_sign": {"agree": 3, "disagree": 0}, "on_each_pair's_order": {"agree": 1, "disagree": 2}, "mean_difference": 77.0, "mean_absolute_difference_as_percent_of_the_mean_size": 18.7, "mean_absolute_difference_in_changes_between_members_as_percent_of_their_mean_size": 110.1}, "CCSD(T) against ωB97M-V": {"on_each_member's_sign": {"agree": 3, "disagree": 0}, "on_each_pair's_order": {"agree": 2, "disagree": 1}, "mean_difference": 31.2, "mean_absolute_difference_as_percent_of_the_mean_size": 7.6, "mean_absolute_difference_in_changes_between_members_as_percent_of_their_mean_size": 52.1}}}]}